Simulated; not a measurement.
{"formula": "Rh4SnAs3", "space_group": "Pm", "property": "Bader charges", "method": {"name": "r²SCAN, with Bader's analysis of the density", "program": "our DFT code", "known_error": "In our tests on over 100 crystals, our DFT code's and VASP's mean charges of an element differed by 0.01 e in the median, and by about 0.3 e at most, in perchlorates, where our DFT code's match a calculation with all the electrons."}, "notes": ["Sites are numbered by element in the order of the structure's list, and are given only where an element's atoms differ by 0.05 e or more.", "A Bader charge is not an oxidation state: in a salt it's usually smaller, and in an alloy it also counts how the atoms share the space.", "Our own script averages the atoms' charges, and gives any maximum of the density on a bond between two like atoms of a non-metal or metalloid to those atoms.", "Electrons between the atoms, as in an electride, count as an atom's unless the density has a maximum there.", "The values leave out spin–orbit coupling."], "values": {"mean_charges_e": {"Rh": -0.23, "Sn": 0.75, "As": 0.06}, "charges_of_unlike_sites_e": {"Rh1": -0.17, "Rh2": -0.17, "Rh3": -0.32, "Rh4": -0.27, "As1": 0.12, "As2": -0.01, "As3": 0.07}, "mean_basin_volumes_Å3": {"Rh": 16.2, "Sn": 16.8, "As": 16.2}}, "structure": {"cell": {"a": 5.711, "b": 3.66, "c": 6.226, "beta": 90.17}, "sites": [["Rh", "1a", 0, 0, 0], ["Rh", "1a", 0.4894, 0, 0.9103], ["Rh", "1b", 0.0038, 0.5, 0.3709], ["Rh", "1b", 0.48, 0.5, 0.4985], ["Sn", "1a", 0.8023, 0, 0.6063], ["As", "1a", 0.3007, 0, 0.2813], ["As", "1b", 0.1897, 0.5, 0.7811], ["As", "1b", 0.6961, 0.5, 0.1081]], "relaxed_in": "r²SCAN", "starting_structure": "a calculated one from the Open Quantum Materials Database"}, "ground_state": {"method": "r²SCAN", "program": "our DFT code", "energy_above_hull_meV_per_atom": 32, "magnetic_order": "none"}, "run_times": {"this_property": ["Our DFT code, r²SCAN single point with Bader charges (8 atoms, 700 k-points): 28 s on 16 vCPUs (AMD EPYC)."]}}